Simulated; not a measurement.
{"formula": "YScCu2", "space_group": "P4/mmm", "property": "relaxed structure and formation energy", "method": {"name": "r²SCAN", "program": "dft", "known_error": "On alloys and other crystals with few anions or none in our tests, it missed measured formation enthalpies by 0.05 eV per atom and volumes by 1.5% on average. Its competing phases and elements may have used any of our builds. Put on one zero, their energies agreed within 0.13 meV per atom in nine of ten, but about one magnetic run in fifty ended in another state."}, "notes": ["A learned potential took the relaxation's first steps, and DFT finished it. No distortion of lower symmetry was looked for, except any that an order of spins or orbitals brings, so the crystal may be unstable against one.", "The hull is built from a list of measured and predicted phases of these elements, in the same method. Most of those were relaxed by a learned potential and then loosely by DFT, which in a few left the potential's cell as it was.", "In our tests the cohesive energies of 22 transition metals missed by 0.4 eV per atom on average, and a compound carries its elements' errors in proportion.", "The states at the Fermi level are averaged over about 0.1 eV.", "The formation energy is relative to hcp Y (ferromagnetic in r²SCAN, unlike the real metal; the moments lower that metal by about 40 meV per Y atom), hcp Sc (ferromagnetic in r²SCAN, unlike the real metal; the moments lower that metal by about 40 meV per Sc atom) and fcc Cu."], "caution": "Some of these results are doubtful; see the notes after them.", "values": {"formation_energy_eV_per_atom": -0.238, "energy_above_hull_meV_per_atom": 18, "cohesive_energy_eV_per_atom": 4.22, "band_gap_eV": 0.0, "states_at_fermi_level_per_eV_per_atom": 0.6, "unenhanced_sommerfeld_coefficient_mJ_per_K2_per_mol_of_atoms": 1.4, "density_g_per_cm3": 5.77, "volume_Å3_per_atom": 18.78, "magnetic_order": "none", "dimensions_of_bonding": 3, "is_polar": false, "nearest_neighbours_Å": {"Sc–Cu": 2.78, "Y–Cu": 3.03}, "neighbours": {"Y": "8 Cu at 3.03 Å, 4 Y at 3.34 Å and 2 Sc at 3.36 Å", "Sc": "8 Cu at 2.78 Å, 4 Sc at 3.34 Å and 2 Y at 3.36 Å", "Cu": "4 Sc at 2.78 Å, 5 Cu (1 at 2.91 and 4 at 3.34 Å) and 4 Y at 3.03 Å"}, "lowest_mixture_of_other_formulas": [{"formula": "ScCu", "space_group": "Pm-3m", "share_of_atoms": 0.5, "formation_energy_eV_per_atom": -0.27, "structure_is_from": "the Materials Project"}, {"formula": "YCu", "space_group": "Pnma", "share_of_atoms": 0.5, "formation_energy_eV_per_atom": -0.242, "structure_is_from": "the Materials Project"}], "energy_above_that_mixture_meV_per_atom": 18}, "structure": {"cell": {"a": 3.344, "c": 6.717}, "sites": [["Y", "1a", 0, 0, 0], ["Sc", "1b", 0, 0, 0.5], ["Cu", "2h", 0.5, 0.5, 0.2832]], "relaxed_in": "r²SCAN", "before_relaxation": {"source": "a calculated one from the Alexandria database", "space_group": "P4/mmm", "cell": {"a": 3.362, "c": 6.768}, "sites": [["Y", "1a", 0, 0, 0], ["Sc", "1b", 0, 0, 0.5], ["Cu", "2h", 0.5, 0.5, 0.2802]]}}, "notes_on_the_results": {"notes": ["Learned potentials relaxed some other structures of this formula and put them higher, and DFT didn't calculate them, so one may still be lower. The nearest is in space group Fm-3m, and is estimated to lie about 15 meV per atom higher.", "The relaxed crystal is itself among the listed phases, one from Alexandria.", "No lower state came from starting with parallel or opposed spins."]}, "run_times": {"relaxation_and_ground_state": ["The learned potential PET-MAD, first guess at the structure, which DFT may not use (4 atoms): 11 s on 4 vCPUs (AMD EPYC).", "r²SCAN single point, 11 runs: from 5 s (4 atoms, 486 k-points, light settings) to 19 s (8 atoms, 216 k-points, spin-polarised, light settings) on 4 vCPUs (AMD EPYC), summing to 1.9 min.", "r²SCAN relaxation (4 atoms, 486 k-points, 5 steps): 11 s on 4 vCPUs (AMD EPYC).", "r²SCAN relaxation (4 atoms, 2,744 k-points, 5 steps): 13 s on 16 vCPUs (AMD EPYC).", "r²SCAN single point with band energies (4 atoms, 576 k-points, bands at 270 k-points): 13 s on 4 vCPUs (AMD EPYC).", "Together these used 13 vCPU-minutes."]}}